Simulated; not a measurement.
{"formula": "RbAlF4", "space_group": "Pmmn", "property": "elastic stiffness", "method": {"name": "r²SCAN, from the stresses under strains of about 1% with the atoms relaxed, at 0 K", "program": "dft", "known_error": "In our tests of r²SCAN on semiconductors and insulators without moments, the bulk modulus was typically 6% from the measured one (167 crystals), and the shear modulus 4%, mostly too high (57)."}, "notes": ["The constants are the independent ones, in Voigt's notation, with x along a and y in the plane of a and b.", "The first three moduli are a polycrystal's, as Hill's means of Reuss's and Voigt's bounds, and they give the sound speeds and the Debye temperature. The hydrostatic bulk modulus is a single crystal's, in the limit of zero pressure. The minimum conductivity is Cahill's estimate of what vibrations alone would carry in the same solid fully disordered, at high temperature, and isn't the crystal's.", "An elastically stable crystal can still have unstable vibrations.", "The remaining notes are on the crystal's structure and ground state.", "The gap of a halide in r²SCAN is typically 25 to 35% too narrow, by our tests."], "values": {"bulk_modulus_GPa": 50.3, "shear_modulus_GPa": 34.9, "young_modulus_GPa": 85.0, "poisson_ratio": 0.22, "elastically_stable": true, "elastic_constants_GPa": {"C11": 128, "C12": 1.4, "C13": 24.6, "C22": 131, "C23": 27.4, "C33": 88.4, "C44": 24.1, "C55": 25.1, "C66": 38.0}, "density_g_per_cm3": 3.82, "hydrostatic_bulk_modulus_GPa": 50.2, "bulk_modulus_bounds_GPa": [50.2, 50.5], "shear_modulus_bounds_GPa": [32.7, 37.1], "universal_anisotropy_index": 0.67, "bulk_over_shear_modulus": 1.44, "young_moduli_along_x_y_z_GPa": [121, 122, 78.1], "linear_compressibilities_along_x_y_z_per_TPa": [6.26, 5.94, 7.73], "longitudinal_sound_speed_km_per_s": 5.03, "transverse_sound_speed_km_per_s": 3.02, "mean_sound_speed_km_per_s": 3.34, "debye_temperature_K": 416, "minimum_lattice_thermal_conductivity_W_per_m_K": 1.1}, "structure": {"origin_choice": 2, "cell": {"a": 7.226, "b": 7.237, "c": 6.257}, "sites": [["Rb", "2a", 0.25, 0.25, 0.4868], ["Rb", "2b", 0.25, 0.75, 0.4623], ["Al", "4c", 0, 0, 0], ["F", "4e", 0.25, 0.0404, 0.032], ["F", "4f", 0.5391, 0.25, -0.0232], ["F", "8g", 0.0239, -0.0125, 0.7205]], "relaxed_in": "r²SCAN", "starting_structure": "a measured one from the Crystallography Open Database"}, "ground_state": {"method": "r²SCAN", "program": "dft", "energy_above_hull_meV_per_atom": 0, "magnetic_order": "none"}, "run_times": {"this_property": ["r²SCAN relaxation in a fixed cell for the elastic constants, 7 runs (24 atoms, 54 k-points): from 11 s (3 steps) to 17 s (5 steps) on 16 vCPUs (AMD EPYC), summing to 1.7 min."]}}